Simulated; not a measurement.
{"formula": "MgV2O4", "space_group": "Cm", "property": "electric field gradients and quadrupole couplings", "method": {"name": "r²SCAN+U (U = 1 eV on V)", "program": "dft", "known_error": "In our tests on 74 crystals, none a known magnet or with a U, 83 quadrupole couplings lay typically 10% from the measured ones, but small ones can be far off, and in four salts with nearly degenerate d orbitals Fe's Mössbauer splittings were mostly 1.6 to 3 times too large."}, "notes": ["The gradients are for atoms at rest. Vzz is the tensor's principal value of largest size. A coupling is the size of eQVzz/h, for the isotope's tabulated quadrupole moment Q (Stone, IAEA, INDC(NDS)-0833, 2021). A site's number counts its element's sites in the structure's order.", "The gradients are those of the magnetic state, whose order, uneven filling of the orbitals or slight distortion can give a site a gradient or an asymmetry that the structure's symmetry forbids. Where it makes a site's atoms differ, the largest is given. An NQR line leaves out the hyperfine field of that order, which would split it.", "The remaining notes are on the crystal's structure and ground state.", "In our tests on oxides, the gap in r²SCAN with a U missed measured ones by 0.5 eV on average, and was about as often too wide as too narrow.", "r²SCAN+U can choose the wrong magnetic order, or give one to a crystal that really has none.", "With a U, an order of the d orbitals can distort a crystal far more than it really does."], "caution": "The crystal's structure or ground state is in some doubt; see the notes after the results.", "values": {"sites": {"Mg1": {"Vzz_1e21_V_per_m2": -0.47, "asymmetry": 0.67, "isotope": "25Mg", "quadrupole_coupling_size_MHz": 2.24, "highest_NQR_line_MHz": 0.627}, "Mg2": {"Vzz_1e21_V_per_m2": 0.132, "asymmetry": 0.09, "isotope": "25Mg", "quadrupole_coupling_size_MHz": 0.637, "highest_NQR_line_MHz": 0.191}, "V1": {"Vzz_1e21_V_per_m2": -7.31, "asymmetry": 0.13, "Vzz_axis": "at 77° to its shortest bond (to O)", "isotope": "51V", "quadrupole_coupling_size_MHz": 9.19, "highest_NQR_line_MHz": 1.97}, "V2": {"Vzz_1e21_V_per_m2": 0.32, "asymmetry": 0.72, "Vzz_axis": "at 32° to its shortest bond (to O)", "isotope": "51V", "quadrupole_coupling_size_MHz": 0.396, "highest_NQR_line_MHz": 0.08}, "V3": {"Vzz_1e21_V_per_m2": -6.92, "asymmetry": 0.76, "Vzz_axis": "at 81° to its shortest bond (to O)", "isotope": "51V", "quadrupole_coupling_size_MHz": 8.7, "highest_NQR_line_MHz": 1.75}, "O1": {"Vzz_1e21_V_per_m2": -2.06, "asymmetry": 0.16, "isotope": "17O", "quadrupole_coupling_size_MHz": 1.27, "highest_NQR_line_MHz": 0.38}, "O2": {"Vzz_1e21_V_per_m2": -0.67, "asymmetry": 0.63, "isotope": "17O", "quadrupole_coupling_size_MHz": 0.414, "highest_NQR_line_MHz": 0.116}, "O3": {"Vzz_1e21_V_per_m2": 2.8, "asymmetry": 0.12, "isotope": "17O", "quadrupole_coupling_size_MHz": 1.73, "highest_NQR_line_MHz": 0.519}, "O4": {"Vzz_1e21_V_per_m2": 2.21, "asymmetry": 0.38, "isotope": "17O", "quadrupole_coupling_size_MHz": 1.37, "highest_NQR_line_MHz": 0.4}, "O5": {"Vzz_1e21_V_per_m2": -1.24, "asymmetry": 0.19, "isotope": "17O", "quadrupole_coupling_size_MHz": 0.765, "highest_NQR_line_MHz": 0.228}, "O6": {"Vzz_1e21_V_per_m2": 2.59, "asymmetry": 0.45, "isotope": "17O", "quadrupole_coupling_size_MHz": 1.6, "highest_NQR_line_MHz": 0.464}}}, "structure": {"cell": {"a": 10.288, "b": 5.924, "c": 5.953, "beta": 124.63}, "sites": [["Mg", "2a", 0, 0, 0], ["Mg", "2a", 0.3761, 0, 0.1272], ["V", "2a", 0.0006, 0, 0.4926], ["V", "2a", 0.6218, 0, 0.8655], ["V", "4b", 0.2474, 0.2461, 0.4946], ["O", "2a", 0.243, 0, 0.2673], ["O", "2a", 0.2435, 0, 0.7252], ["O", "2a", 0.7518, 0, 0.2578], ["O", "2a", 0.7535, 0, 0.73], ["O", "4b", 0.0106, 0.2313, 0.2664], ["O", "4b", 0.4907, 0.2645, 0.7328]], "relaxed_in": "r²SCAN+U (U = 1 eV on V)", "starting_structure": "a calculated one from the Alexandria database"}, "ground_state": {"method": "r²SCAN+U", "program": "dft", "energy_above_hull_meV_per_atom": 38, "magnetic_order": "antiferromagnetic"}, "notes_on_the_results": {"notes": ["By Löwdin's projections, V1's d orbitals hold 3.30 electrons, and dxy + dx²−y² − (dxz + dyz)/2 − dz² is −0.65, with z along the axis of Vzz; V2's d orbitals hold 3.27 electrons, and dxy + dx²−y² − (dxz + dyz)/2 − dz² is +0.03, with z along the axis of Vzz; V3's d orbitals hold 3.30 electrons, and dxy + dx²−y² − (dxz + dyz)/2 − dz² is −0.49, with z along the axis of Vzz. These counts move charge from anions to cations, so they compare only between sites with like neighbours, and to about 0.03 electron. A positive imbalance makes Vzz more positive, but uneven p orbitals, which aren't counted, often outweigh it.", "The remaining notes are on the crystal's structure and ground state.", "The crystal's structure is within 0.1 Å of space group R3m.", "The crystal's relaxation began in space group R3m with 14 atoms in the primitive cell, and didn't keep that symmetry.", "The crystal lies 38 meV per atom above another structure of this formula, one from the Materials Project in space group I4_1/a.", "The electrons with a U may settle in several states, and this is the lowest that a search found in this cell."]}, "run_times": {"this_property": ["r²SCAN+U single point with electric field gradients (28 atoms, 200 k-points, spin-polarised): 91 s on 16 vCPUs (AMD EPYC).", "r²SCAN+U single point (28 atoms, 200 k-points, spin-polarised): 1.7 min on 16 vCPUs (AMD EPYC).", "Together these used 52 vCPU-minutes."]}}